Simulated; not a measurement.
{"formula": "Gd2ReO5", "space_group": "P4/n", "property": "magnetic ground state among collinear orders", "method": {"name": "r²SCAN", "program": "dft", "known_error": "On compounds whose moments are Gd's in our tests, it told rightly whether a magnet has a net moment or is an antiferromagnet in 74 of 88, and gave a net moment to 14 of the 68 antiferromagnets. Its competing phases and elements may have used any of our builds. Put on one zero, their energies agreed within 0.13 meV per atom in nine of ten, but about one magnetic run in fifty ended in another state."}, "notes": ["The moments are spins alone, and a site's is that within a sphere whose radius is about 0.4 of its atom's shortest bond.", "The values with spin–orbit coupling rest on a further run, with no atom moved and the spins started along c. All the others leave it out.", "The gap in r²SCAN is typically 20 to 30% too narrow, by our tests.", "With spin–orbit coupling a gap in r²SCAN is usually too narrow, so it needn't be nearer the real one than the gap without."], "caution": "Some of these results are doubtful; see the notes after them.", "values": {"magnetic_order": "antiferromagnetic", "kind_of_order_is_decided_in_this_method": true, "net_moment_μB_per_formula_unit": 0.0, "site_moments_μB": {"Gd": [6.85, -6.85]}, "with_spin_orbit": {"sizes_of_spin_moments_μB": {"Gd": 6.83}}, "without_it_on_the_same_k_points": {"sizes_of_spin_moments_μB": {"Gd": 6.85}}, "list_of_orders": [{"order": "the ground state's order (spins opposed in all of the Gd–Gd pairs at 3.54 Å, 2/3 at 3.80 Å, half at 4.58 Å, half at 4.71 Å and none at 5.71 Å)", "energy_meV_per_magnetic_atom": -2.3}, {"order": "spins opposed in all of the Gd–Gd pairs at 3.54 Å, half at 3.80 Å, half at 4.58 Å, half at 4.71 Å and all at 5.71 Å", "energy_meV_per_magnetic_atom": -1.9}, {"order": "spins opposed in all of the Gd–Gd pairs at 3.54 Å, half at 3.80 Å, half at 4.58 Å, half at 4.71 Å and none at 5.71 Å", "energy_meV_per_magnetic_atom": -1.9}, {"order": "spins opposed in 3/4 of the Gd–Gd pairs at 3.54 Å, 7/12 at 3.80 Å, half at 4.58 Å, half at 4.71 Å and none at 5.71 Å", "energy_meV_per_magnetic_atom": -1.7}, {"order": "parallel spins", "energy_meV_per_magnetic_atom": 0}]}, "structure": {"origin_choice": 2, "cell": {"a": 8.577, "c": 5.712}, "sites": [["Gd", "8g", 0.0998, 0.6085, 0.2495], ["Re", "2c", 0.25, 0.25, 0.1511], ["Re", "2c", 0.25, 0.25, 0.5413], ["O", "2a", 0.25, 0.75, 0], ["O", "2b", 0.25, 0.75, 0.5], ["O", "8g", 0.0497, 0.1592, 0.6027], ["O", "8g", 0.0497, 0.3428, 0.0984]], "relaxed_in": "r²SCAN", "starting_structure": "a measured one from the Crystallography Open Database"}, "ground_state": {"method": "r²SCAN", "program": "dft", "energy_above_hull_meV_per_atom": 0}, "notes_on_the_results": {"notes": ["By their coarse meshes of k-points, the list's energies can be several meV off.", "Spins are opposed in all of the Gd–Gd pairs at 3.54 Å and in 2/3 at 3.80 Å. The spins form alternating (100) layers, 1.8 to 2.5 Å apart.", "This is the lowest state found from 28 collinear starts. The list's distances and energies, per Gd, are from rougher runs with fewer k-points, on the structure relaxed from parallel spins. With the full k-points, and relaxed only where that promised a gain, this state lies 2.2 meV per Gd below parallel spins. Relaxing this order promised next to no gain, so its structure is the one to which the parallel start relaxed. The list leaves out further states, from −1.6 up.", "The ground state's band edges weren't searched for again with spin–orbit coupling, so its gap with that may be too wide."]}}